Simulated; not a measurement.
{"formula": "C4H5AgN2", "space_group": "P2_1/c", "property": "Seebeck coefficient against doping and temperature", "of": {"carriers": "electrons"}, "method": {"name": "Boltzmann equation at a constant relaxation time, on r²SCAN's bands with spin–orbit coupling and without rVV10", "program": "The DFT code and BoltzTraP2 26.3.1", "known_error": "In our only tests with gaps over 1 eV in r²SCAN, on three oxides and TiCoSb, whose gaps reach 2.2 eV, it fell short of all 14 measured coefficients, typically by a third. Our checks add no k-points between the lines that a note describes, so a value can occasionally be off by several times what they show, above all where many bands cross near an edge, as in a supercell."}, "notes": ["Each mass is that of one parabolic band with as many electrons and the same conductivity or Seebeck coefficient.", "The values without an axis are for grains of all orientations side by side. In so low a symmetry the axes are the conductivity's principal ones, which are found anew at each doping and temperature.", "While one sign of carrier conducts, the coefficient depends on how the relaxation time changes with energy, and not on its length. The second set of values has scattering in proportion to the density of states, which in doped crystals missed measurements by more, nearly always falling short, and sometimes had the wrong sign.", "The highest power factor is sought among the dopings of 10¹⁷ to 10²¹ per cm³ that give the coefficient the carriers' own sign, and leave the Fermi level within 0.5 eV of the gap.", "Doping only moves the Fermi level in the static crystal's bands, which is crude at 10²¹ per cm³. Phonon drag and polarons are left out, and whether the crystal can be so doped or so heated isn't calculated.", "The remaining notes are on the crystal's structure and ground state.", "The gap in r²SCAN+rVV10 is typically 20 to 30% too narrow, by our tests."], "values": {"net_doping_per_cm3": [1e+18, 1e+19, 1e+20, 1e+21], "seebeck_coefficient_microvolt_per_K": {"300 K": [-688, -490, -295, -113], "600 K": [-755, -557, -359, -162], "900 K": [-779, -581, -382, -180]}, "seebeck_coefficient_with_scattering_by_density_of_states_microvolt_per_K": {"300 K": [-622, -425, -241, -104], "600 K": [-732, -534, -338, -153], "900 K": [-769, -571, -373, -177]}, "seebeck_coefficient_by_axis_microvolt_per_K": {"best conducting": {"300 K": [-679, -481, -286, -123], "600 K": [-769, -571, -372, -174], "900 K": [-791, -592, -393, -191]}, "second": {"300 K": [-704, -506, -310, -101], "600 K": [-738, -540, -341, -142], "900 K": [-760, -562, -363, -160]}, "third": {"300 K": [-677, -479, -286, -117], "600 K": [-758, -560, -362, -168], "900 K": [-786, -587, -389, -189]}}, "conductivity_over_relaxation_time_1e18_per_ohm_m_s": {"300 K": [0.014, 0.14, 1.4, 13], "600 K": [0.012, 0.12, 1.2, 12], "900 K": [0.011, 0.11, 1.1, 11]}, "conductivity_over_relaxation_time_by_axis_1e18_per_ohm_m_s": {"best conducting": {"300 K": [0.017, 0.17, 1.7, 15], "600 K": [0.015, 0.15, 1.5, 15], "900 K": [0.015, 0.15, 1.5, 15]}, "second": {"300 K": [0.015, 0.15, 1.5, 14], "600 K": [0.014, 0.14, 1.4, 12], "900 K": [0.012, 0.12, 1.1, 10]}, "third": {"300 K": [0.0095, 0.094, 0.91, 8.1], "600 K": [0.0083, 0.083, 0.83, 8.0], "900 K": [0.0077, 0.077, 0.77, 7.5]}}, "fermi_level_above_the_conduction_band_bottom_eV": {"300 K": [-0.14, -0.08, -0.01, 0.07], "600 K": [-0.33, -0.21, -0.09, 0.05], "900 K": [-0.54, -0.36, -0.18, 0.02]}, "conductivity_mass_in_electron_masses": {"300 K": [2.0, 2.0, 2.1, 2.2], "600 K": [2.3, 2.3, 2.3, 2.4], "900 K": [2.5, 2.5, 2.5, 2.6]}, "seebeck_mass_in_electron_masses": {"300 K": [4.5, 4.5, 4.5, 4.2], "600 K": [3.8, 3.8, 3.8, 3.4], "900 K": [3.0, 3.0, 3.0, 2.7]}, "highest_power_factor_over_relaxation_time_1e10_W_per_m_K2_s": {"300 K": 18, "600 K": 31, "900 K": 35}, "doping_at_that_power_factor_per_cm3": {"300 K": 5e+20, "600 K": 8e+20, "900 K": 9e+20}, "seebeck_coefficient_at_that_power_factor_microvolt_per_K": {"300 K": -160, "600 K": -178, "900 K": -191}, "gap_of_these_bands_eV": 3.76}, "structure": {"cell": {"a": 7.372, "b": 5.81, "c": 12.807, "beta": 121.6}, "sites": [["Ag", "2a", 0, 0, 0], ["Ag", "2b", 0.5, 0, 0], ["C", "4e", 0.1565, 0.0655, 0.2717], ["C", "4e", 0.2646, 0.5464, 0.8818], ["C", "4e", 0.2666, 0.7368, 0.2443], ["C", "4e", 0.308, 0.5442, 0.1842], ["N", "4e", 0.1581, 0.5724, 0.685], ["N", "4e", 0.3353, 0.746, 0.3643], ["H", "4e", 0.0805, 0.2317, 0.2492], ["H", "4e", 0.1595, 0.4795, 0.1054], ["H", "4e", 0.2975, 0.4918, 0.9704], ["H", "4e", 0.3848, 0.0973, 0.7482], ["H", "4e", 0.4125, 0.598, 0.1517]], "relaxed_in": "r²SCAN+rVV10", "starting_structure": "a measured one from the Crystallography Open Database"}, "ground_state": {"method": "r²SCAN+rVV10", "program": "dft", "energy_above_hull_meV_per_atom": 194, "magnetic_order": "none"}, "notes_on_the_results": {"notes": ["The bands have a gap of 3.76 eV, against a gap of 3.78 eV without spin–orbit coupling.", "Within 0.3 eV of their bottom, the conduction bands have minima at the zone-boundary point k = (0, 0.5, 0.5) (one valley, shared by 2 bands), at Γ (one valley, 0.03 eV higher) and at the zone-boundary point k = (0.5, 0, −0.5) (one valley, 0.09 eV higher). Here k is in the reciprocal axes of the conventional cell. Valleys with a barrier of under 15 meV between them count as one. Where two bands cross, the interpolation can make the crossing look like a valley.", "The sums count the calculated bands' states within 1.2 eV of the band edges, with BoltzTraP2's limit on the Fermi function's argument (fd._FD_XMAX) set to 60. For the second set, our script finds the mean squared velocity at each energy in bins of 0.005 meV, on up to eight randomly shifted k-meshes.", "BoltzTraP2 interpolated the bands from 501 k-points that symmetry leaves distinct, and misses further points near the edges by about 1 meV. The crystal's lattice planes lie up to 10.9 Å apart, so each k-point near a band edge was put on a line of 12 across the zone, at right angles to those planes. As a check, the sums were repeated with lines of half as many, and with a Fourier series that is smoother from one line to the next, each time with other random shifts. That changes the given tables of Seebeck coefficients and conductivities by 2% or less, with a coefficient's size taken as at least 86 μV/K and at most 500.", "The remaining notes are on the crystal's structure and ground state.", "Its volume ends 7% smaller than in the measured structure from which it began. The calculation leaves out thermal and zero-point expansion."]}, "run_times": {"this_property": ["r²SCAN single point (48 atoms, 18 k-points): 17 s on 4 vCPUs (AMD EPYC).", "r²SCAN single point (48 atoms, 90 k-points): 19 s on 16 vCPUs (AMD EPYC).", "r²SCAN single point with band energies, 2 runs (48 atoms, 18 k-points): 11 s (bands at 26 k-points) and 19 s (bands at 73 k-points) on 16 vCPUs (AMD EPYC).", "r²SCAN+SOC single point with band energies, 3 runs (48 atoms, 18 k-points): from 28 s (bands at 20 k-points) to 4.4 min (bands at 178 k-points) on 16 vCPUs (Intel Xeon), summing to 5.6 min.", "r²SCAN+SOC single point with band energies, 2 runs (48 atoms, 18 k-points): 3.4 min (bands at 156 k-points) and 6.0 min (bands at 155 k-points) on 16 vCPUs (Intel Xeon).", "BoltzTraP2, band interpolation and Boltzmann transport, 3 runs (48 atoms, 14 bands): from 14 s (297 irreducible k-points) to 16 s (501 irreducible k-points) on 4 vCPUs (AMD EPYC), summing to 44 s.", "BoltzTraP2, band interpolation and search for valleys (48 atoms, 14 bands, 196 irreducible k-points): 2 s on 4 vCPUs (Intel Xeon).", "Together these used 4.3 vCPU-hours."]}}